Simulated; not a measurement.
{"formula": "C13H9BrN2O2", "space_group": "P2_1", "property": "electric field gradients and quadrupole couplings", "method": {"name": "r²SCAN+rVV10", "program": "dft", "known_error": "In our tests on 74 crystals, 83 quadrupole couplings of various elements lay typically 10% from the measured ones, and within 25% four times in five, though small ones can be far off."}, "notes": ["The gradients are for atoms at rest. Vzz is the tensor's principal value of largest size. A coupling is the size of eQVzz/h, for the isotope's tabulated quadrupole moment Q (Stone, IAEA, INDC(NDS)-0833, 2021). A site's number counts its element's sites in the structure's order.", "Our tests had no ²H, and no ¹⁴N in a molecule. Where water or a CH₃, NH₃ or NH₄ group turns, a measured coupling is an average, and can be far smaller.", "The remaining notes are on the crystal's structure and ground state.", "In a crystal of molecules, the gap in r²SCAN+rVV10 was typically 35 to 45% narrower than by G₀W₀ in our tests."], "structure": {"cell": {"a": 3.747, "b": 5.714, "c": 25.452, "beta": 94.29}, "sites": [["C", "2a", 0.0379, 0, 0.1295], ["C", "2a", 0.0941, 0.9268, 0.1818], ["C", "2a", 0.1366, 0.8587, 0.0887], ["C", "2a", 0.0843, 0.6004, 0.6441], ["C", "2a", 0.0972, 0.6713, 0.6963], ["C", "2a", 0.2505, 0.7085, 0.1931], ["C", "2a", 0.2237, 0.6614, 0.5521], ["C", "2a", 0.2208, 0.7439, 0.6057], ["C", "2a", 0.2925, 0.6435, 0.101], ["C", "2a", 0.2377, 0.8937, 0.71], ["C", "2a", 0.3515, 0.5661, 0.1529], ["C", "2a", 0.3664, 0.9654, 0.6204], ["C", "2a", 0.3697, 0.0384, 0.673], ["H", "2a", -0.0279, 0.4309, 0.6327], ["H", "2a", 0.091, 0.9153, 0.0482], ["H", "2a", 0.0862, 0.6683, 0.8791], ["H", "2a", 0.1034, 0.4881, 0.5436], ["H", "2a", 0.2881, 0.6528, 0.2336], ["H", "2a", 0.2382, 0.9477, 0.7507], ["H", "2a", 0.4743, 0.3975, 0.1617], ["H", "2a", 0.4848, 0.0364, 0.5508], ["H", "2a", 0.5179, 0.7084, 0.3163], ["O", "2a", 0.3556, 0.7732, 0.5168], ["O", "2a", 0.4989, 0.6102, 0.4139], ["N", "2a", -0.0282, 0.5144, 0.7331], ["N", "2a", 0.0205, 0.5823, 0.7803], ["Br", "2a", 0.427, 0.4481, 0.0455]], "relaxed_in": "r²SCAN+rVV10", "starting_structure": "a measured one from the Crystallography Open Database"}, "values": {"sites": {"C1": {"Vzz_1e21_V_per_m2": 3.19, "asymmetry": 0.07}, "C2": {"Vzz_1e21_V_per_m2": -2.39, "asymmetry": 0.63}, "C3": {"Vzz_1e21_V_per_m2": 2.62, "asymmetry": 0.25}, "C4": {"Vzz_1e21_V_per_m2": 3.61, "asymmetry": 0.09}, "C5": {"Vzz_1e21_V_per_m2": -2.03, "asymmetry": 0.44}, "C6": {"Vzz_1e21_V_per_m2": 2.99, "asymmetry": 0.08}, "C7": {"Vzz_1e21_V_per_m2": 5.16, "asymmetry": 0.31}, "C8": {"Vzz_1e21_V_per_m2": 1.42, "asymmetry": 0.38}, "C9": {"Vzz_1e21_V_per_m2": -3.54, "asymmetry": 0.58}, "C10": {"Vzz_1e21_V_per_m2": 3.8, "asymmetry": 0.13}, "C11": {"Vzz_1e21_V_per_m2": 2.67, "asymmetry": 0.27}, "C12": {"Vzz_1e21_V_per_m2": -3.71, "asymmetry": 0.47}, "C13": {"Vzz_1e21_V_per_m2": 2.38, "asymmetry": 0.31}, "H1": {"Vzz_1e21_V_per_m2": 2.78, "asymmetry": 0.05, "isotope": "2H", "quadrupole_coupling_size_MHz": 0.192, "highest_NQR_line_MHz": 0.147}, "H2": {"Vzz_1e21_V_per_m2": 2.85, "asymmetry": 0.07, "isotope": "2H", "quadrupole_coupling_size_MHz": 0.197, "highest_NQR_line_MHz": 0.151}, "H3": {"Vzz_1e21_V_per_m2": 2.86, "asymmetry": 0.05, "isotope": "2H", "quadrupole_coupling_size_MHz": 0.198, "highest_NQR_line_MHz": 0.151}, "H4": {"Vzz_1e21_V_per_m2": 2.46, "asymmetry": 0.06, "isotope": "2H", "quadrupole_coupling_size_MHz": 0.17, "highest_NQR_line_MHz": 0.13}, "H5": {"Vzz_1e21_V_per_m2": 2.92, "asymmetry": 0.03, "isotope": "2H", "quadrupole_coupling_size_MHz": 0.202, "highest_NQR_line_MHz": 0.153}, "H6": {"Vzz_1e21_V_per_m2": 2.85, "asymmetry": 0.03, "isotope": "2H", "quadrupole_coupling_size_MHz": 0.197, "highest_NQR_line_MHz": 0.149}, "H7": {"Vzz_1e21_V_per_m2": 2.82, "asymmetry": 0.07, "isotope": "2H", "quadrupole_coupling_size_MHz": 0.195, "highest_NQR_line_MHz": 0.15}, "H8": {"Vzz_1e21_V_per_m2": 3.12, "asymmetry": 0.1, "isotope": "2H", "quadrupole_coupling_size_MHz": 0.215, "highest_NQR_line_MHz": 0.167}, "H9": {"Vzz_1e21_V_per_m2": 2.78, "asymmetry": 0.08, "isotope": "2H", "quadrupole_coupling_size_MHz": 0.192, "highest_NQR_line_MHz": 0.148}, "O1": {"Vzz_1e21_V_per_m2": -16.5, "asymmetry": 0.17, "isotope": "17O", "quadrupole_coupling_size_MHz": 10.2, "highest_NQR_line_MHz": 3.05}, "O2": {"Vzz_1e21_V_per_m2": 13.4, "asymmetry": 0.42, "isotope": "17O", "quadrupole_coupling_size_MHz": 8.27, "highest_NQR_line_MHz": 2.4}, "N1": {"Vzz_1e21_V_per_m2": -10.5, "asymmetry": 0.31, "isotope": "14N", "quadrupole_coupling_size_MHz": 5.2, "highest_NQR_line_MHz": 4.3}, "N2": {"Vzz_1e21_V_per_m2": -10.5, "asymmetry": 0.27, "isotope": "14N", "quadrupole_coupling_size_MHz": 5.21, "highest_NQR_line_MHz": 4.26}, "Br": {"Vzz_1e21_V_per_m2": 72.7, "asymmetry": 0.08, "Vzz_axis": "towards a neighbouring C", "isotope": "79Br", "quadrupole_coupling_size_MHz": 543, "highest_NQR_line_MHz": 272}}}, "ground_state": {"method": "r²SCAN+rVV10", "program": "dft", "energy_above_hull_meV_per_atom": 339, "magnetic_order": "none"}, "notes_on_the_results": {"notes": ["Among the atoms of Br, Vzz lies along 2 different directions.", "By Löwdin's projections, Br's p orbital along the axis of Vzz holds 1.21 electrons, and the two across it 1.93 each on average. These counts move charge from anions to cations, so they compare only between sites with like neighbours, and to about 0.03 electron. In our tests such counts followed large changes of a gradient, but not always those of about 10%.", "The remaining notes are on the crystal's structure and ground state.", "Its volume ends 6% smaller than in the measured structure from which it began. The calculation leaves out thermal and zero-point expansion."]}, "run_times": {"this_property": ["r²SCAN+rVV10 single point with electric field gradients (54 atoms, 80 k-points): 48 s on 16 vCPUs (Intel Xeon).", "r²SCAN+rVV10 single point (54 atoms, 80 k-points): 65 s on 16 vCPUs (Intel Xeon).", "Together these used 30 vCPU-minutes."]}}